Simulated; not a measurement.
{"formula": "Zr7P4", "space_group": "C2/m", "property": "electron–phonon coupling and superconductivity", "method": {"name": "Harmonic phonons and their coupling to the electrons by linear response in PBEsol, without spin–orbit coupling, and then the isotropic Eliashberg equations, with an assumed μ* of 0.13, the conventional value (arXiv:cond-mat/9604124), which we take at the phonons' root mean square energy", "program": "dft", "known_error": "In our tests on 33 superconductors, which were without spin–orbit coupling, it missed the measured transition temperatures by a factor of about two on average, and 19 values of λ that are inferred from experiment by a factor of 1.4."}, "notes": ["The mesh of phonons stands for a supercell 12 Å wide. The electrons' smearing of 0.4 eV, with which the phonons were calculated, can hide a weak charge-density wave. For the sums over the Fermi surface, the phonons and their coupling were interpolated onto a much denser mesh.", "A transition temperature of zero means that none was found down to 0.1 K.", "Our own script gets the gap at 0 K, which is Δ and not 2Δ, from the isotropic transition by Mitrović's fit, the coherence length from that gap, and the penetration depth from λ and the plasma energy, as means over directions for a crystal without defects.", "It's in PBEsol since the DFT code's linear response in r²SCAN, as we've set it up, could have outlasted the time that we give a run."], "caution": "Some of these results are doubtful; see the notes after them.", "values": {"electron_phonon_coupling_lambda": 0.38, "lambda_by_the_element_that_moves": {"Zr": 0.3, "P": 0.09}, "three_lowest_branches_share_of_lambda_percent": 15, "most_strongly_coupled_share_of_the_zone_that_gives_half_of_lambda_percent": 42, "superconducting_temperature_K": 0.22, "superconducting_temperature_at_other_mu_star_K": {"0.10": 0.59, "0.16": 0}, "superconducting_temperature_anisotropic_K": 0.24, "superconducting_temperature_by_mcmillans_formula_K": 0.27, "superconducting_temperature_by_allen_and_dynes_formula_K": 0.27, "superconducting_gap_meV": 0.034, "london_penetration_depth_nm": 110, "coherence_length_nm": 980, "sommerfeld_coefficient_with_phonon_enhancement_mJ_per_K2_per_mol_of_formula_units": 21, "states_of_both_spins_at_fermi_level_per_eV_per_atom": 0.59, "plasma_energy_eV": 2.0, "root_mean_square_fermi_speed_1e6_m_per_s": 0.22, "coupling_weighted_logarithmic_mean_phonon_energy_meV": 18, "coupling_weighted_root_mean_square_phonon_energy_meV": 23, "lambda_times_mean_square_phonon_energy_meV2": 190, "phonon_energy_below_which_half_of_lambda_lies_meV": 19, "highest_phonon_energy_meV": 50}, "structure": {"cell": {"a": 15.841, "b": 3.627, "c": 14.821, "beta": 104.94}, "sites": [["Zr", "2a", 0, 0, 0], ["Zr", "2d", 0, 0.5, 0.5], ["Zr", "4i", 0.0042, 0, 0.6669], ["Zr", "4i", 0.1767, 0, 0.5421], ["Zr", "4i", 0.1951, 0, 0.3102], ["Zr", "4i", 0.2046, 0, 0.7964], ["Zr", "4i", 0.3402, 0, 0.03], ["Zr", "4i", 0.4315, 0, 0.8334], ["P", "4i", 0.0628, 0, 0.8526], ["P", "4i", 0.1777, 0, 0.1112], ["P", "4i", 0.3693, 0, 0.3406], ["P", "4i", 0.3741, 0, 0.6008]], "relaxed_in": "r²SCAN", "starting_structure": "a calculated one from the Materials Project"}, "ground_state": {"method": "r²SCAN", "program": "dft", "energy_above_hull_meV_per_atom": 0, "magnetic_order": "none"}, "notes_on_the_results": {"notes": ["The values aren't for the structure given, but for the one to which it relaxes again in PBEsol, where its volume is 3.1% smaller.", "The anisotropic transition temperature is from equations that let the gap vary over the Fermi surface, and follow the density of states away from the Fermi level. At a quarter of that temperature, the middle 90% of the states at the Fermi level have gaps of 0.028 to 0.044 meV, a spread of 46% of their mean. With a transition under 1 K, that spread is unsure, and isn't among the values.", "With an eighth of the points on the mesh for the Fermi surface, λ comes out 1% lower, and the transition within 0.1 K. The full mesh's density of states is within 3% of the converged one. The phonons' own mesh wasn't refined. The phonons were calculated directly at none of the wavevectors that would double the primitive cell, so an instability there could be missed."]}, "run_times": {"this_property": ["PBEsol single point (22 atoms, 40 k-points): 12 s on 4 vCPUs (AMD EPYC).", "PBEsol single point (22 atoms, 300 k-points): 16 s on 16 vCPUs (AMD EPYC).", "PBEsol relaxation (22 atoms, 90 k-points, 5 steps): 15 s on 16 vCPUs (AMD EPYC).", "PBEsol DFPT electron–phonon coupling with its ground state, Boltzmann resistivity and Eliashberg equations (22 atoms, 135 k-points, 5-point q-mesh, 2,560-point fine k- and q-mesh): 3.9 h on 60 vCPUs (Intel Xeon).", "Together these used 232 vCPU-hours."]}}